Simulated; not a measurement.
{"fragment": "Mo(CH3NCH2)(N(CH3)2)3", "formula": "MoC8H23N4", "face": "β-Mo₂N(001)", "about": "Part of a network of reactions for the thermal atomic layer deposition of Mo2N on itself. The slab was cut from the crystal at rev-vdW-DF2's lattice (a = 4.244, c = 7.987 Å), and is 10.3 Å thick, with its lowest 67% of atoms held and Mo and N outermost. In rev-vdW-DF2 it had the lowest surface energy of 12 endings with the film's own formula, of 8 low-index faces that aren't polar, each in its smallest cell. In rev-vdW-DF2's tests of this slab with Cl, CO and an adatom, a finer k-mesh than the energies' moved an energy of adsorption by up to 0.03 eV (1.3%), a wider cell (where the site was the same) by 0.01 eV (0.4%), and more held layers by 0.01 eV (0.6%), where the percentages are of those energies' mean size. In rev-vdW-DF2 3.5% of the bulk crystal's phonon modes are imaginary, down to 125i cm⁻¹, so it may distort, though this slab didn't. By that functional's static energies this ending would take up more N wherever the film is stable, so a lone fragment here binds to a face that would probably be partly covered. Vibrations are taken on a rigid slab, so by the reduced mass the stretch of a bond to one of its N, other than H's, can be a quarter or more too low. The film is taken to be this form of the crystal, though it may grow in another, or be amorphous.", "method": "Plane-wave PAW DFT. rev-vdW-DF2 made the structures and vibrations, from starts that learned potentials proposed, and r²SCAN+rVV10, optB88-vdW and RPBE are single points on those structures. optB88-vdW is close kin to rev-vdW-DF2, so their agreement shows little, and RPBE has no dispersion, so it binds large fragments too weakly. A star marks what is adsorbed. Each fragment is alone in its cell on a clean face, where a film that grows is crowded and rough. Energies are electronic, with no zero-point energy unless they say so. The slab is Mo108N54, with its lowest 108 atoms held, in a cell of 1.62 nm² by 30 Å, with a dipole correction. Its k-mesh is 2×2 shifted for structures and 2×2 shifted for energies, which are extrapolated from a Gaussian smearing of 0.2 eV. Each energy had a search for lower electronic states. rev-vdW-DF2's also tested for a magnet, and the other methods have spin only where it found one. Free molecules and solids were relaxed in rev-vdW-DF2 too, in cells and meshes of their own, and each method has one cutoff for them and the slab. Atoms count as bonded within 1.22 times the sum of their covalent radii plus 0.1 Å, and hollows of different stacking aren't told apart. Wavenumbers are with the slab held still, so by the reduced mass the stretch of a bond to one of its atoms is too low, by up to about half where that atom is much the lighter.", "search": "The learned potential PET-MAD relaxed 112 starts, which were made by docking it at random sites. It then tried 96 changes to the lowest. Another learned potential relaxed 144 more starts. DFT relaxed 4 of the proposed structures.", "known_errors": ["Against 9 binding energies of H, O and small molecules on Ru, Rh and Ir, derived from measurements, the mean absolute error was 0.33 eV (29% of the mean size) in rev-vdW-DF2, 0.49 (43%) in r²SCAN+rVV10, 0.33 (29%) in optB88-vdW and 0.29 (25%) in RPBE. In rev-vdW-DF2, all of them were too strong. RPBE's error is mostly that of NH₃ and two alkanes, which it binds too weakly or not at all. In rev-vdW-DF2, 7 differences between them of over 0.2 eV (0.61 on average) were 25% off, and 100% had the right sign. So rev-vdW-DF2 missed our pass mark (0.2 eV and 25%, with differences under 50% off and 85% right in sign). Trends between faces are barely tested. No measured case had a halogen, a precursor or a large ligand, or was on Mo or a compound.", "In all 26 whole reactions that were checked against tabulated enthalpies (of metal halides, carbonyls and RuO₄), all four methods put the way from the gaseous precursor to the film too far uphill, by a mean 1.6 to 1.9 eV a molecule (47% to 57% of the mean size). Their spread doesn't show this error, and how it's shared among the steps is unknown.", "A random 75 early fragments were searched again, about three times as hard and from another seed. In rev-vdW-DF2 that found a state over 0.1 eV lower (3% of a mean formation energy) in 6 of them, by at most 0.8 eV. The larger ones among them had had about 50 to 65 starts on PET-MAD, where later ones have 112."], "first_starts_that_became_something_else_on_PET-MAD": {"Mo(CH3NCH2)(N(CH3)2)2* + N(CH3)2*": 12, "Mo(N(CH3)2)3* + CH3NCH2*": 3, "MoH(N(CH3)2)3(CH3NCH)*": 2}, "formation_energy_eV": {"reaction": "Mo(solid) + 8 CH4(g) + 4 NH3(g) → Mo(CH3NCH2)(N(CH3)2)3* + 10.5 H2(g)", "rev-vdW-DF2": 5.04, "r²SCAN+rVV10": 5.59, "optB88-vdW": 4.68, "RPBE": 10.52, "range": "5.84 eV, 90% of their mean size (0.91 eV without RPBE)", "signs": "agree"}, "in_rev-vdW-DF2": {"bonded": "Mo to 4 Mo and 1 N; C to 1 Mo; H to 1 Mo; N to 1 Mo (×3)", "bonds_to_the_slab_Å": {"Mo1–N(s)": [2.15], "Mo1–Mo(s)": [2.63, 2.79, 3.21, 3.21], "C2–Mo(s)": [2.37], "H4–Mo(s)": [2.03], "N5–Mo(s)": [2.17], "N14–Mo(s)": [2.16], "N32–Mo(s)": [2.14]}, "own_bonds_Å": {"Mo1–C2": 2.24, "C2–H4": 1.16, "Mo1–N5": 2.16, "C2–N5": 1.44, "N5–C6": 1.46, "Mo1–N14": 2.23, "C10–N14": 1.46, "N14–C15": 1.47, "Mo1–N23": 2.08, "C19–N23": 1.45, "N23–C24": 1.45, "Mo1–N32": 2.23, "C28–N32": 1.47, "N32–C33": 1.47}, "bader_charge_e": -0.83, "bader_charges_e": {"Mo1": 1.5, "C2": -0.11, "N5": -1.1, "C6": 0.34, "C10": 0.3, "N14": -1.06, "C15": 0.3, "C19": 0.34, "N23": -1.03, "C24": 0.35, "C28": 0.3, "N32": -1.06, "C33": 0.3}, "work_function_eV": {"clean": 4.16, "with_it": 3.46}, "d_band_centre_of_the_bonded_atoms_when_clean_eV": -0.31, "largest_move_of_a_slab_atom_Å": 0.32, "wavenumbers_cm-1": "62 74 82 84 108 127 137 148 171 176 182 188 193 202 213 219 238 250 266 269 272 282 289 306 315 325 330 360 382 401 439 447 486 491 500 513 523 526 664 898 901 909 936 988 995 1014 1027 1029 1037 1057 1080 1082 1091 1094 1096 1107 1109 1134 1135 1175 1180 1181 1208 1338 1348 1359 1361 1371 1378 1382 1388 1389 1404 1410 1414 1420 1421 1427 1430 1437 1440 1450 1452 1454 1468 2184 2526 2596 2819 2826 2839 2846 2870 2876 2880 2890 2911 2930 2934 2938 2952 2969 2994 3000 3006 3034 3045 3112", "poses_and_their_eV_above_it_on_the_structures_mesh": [["Mo to 4 Mo and 1 N; C to 1 Mo; H to 1 Mo; N to 1 Mo (×3)", 0.0], ["Mo to 4 Mo and 1 N; C to 1 Mo; H to 1 Mo; N to 1 Mo (×3)", 0.1], ["Mo to 4 Mo and 1 N; C to 2 Mo; H to 1 Mo; N to 1 Mo (×3)", 0.27]], "structure_Å": "Mo1 0.00 0.00 1.79; C2 1.87 1.23 1.89; H3 2.28 1.19 2.92; H4 2.73 1.70 1.26; N5 0.69 2.05 1.76; C6 0.53 3.07 2.79; H7 -0.45 3.56 2.71; H8 0.62 2.61 3.79; H9 1.30 3.85 2.68; C10 1.73 -2.70 2.34; H11 1.89 -3.74 1.90; H12 1.78 -2.89 3.43; H13 2.54 -2.03 2.03; N14 0.42 -2.19 1.93; C15 -0.59 -3.03 2.59; H16 -0.71 -2.74 3.65; H17 -1.57 -2.90 2.10; H18 -0.31 -4.10 2.55; C19 1.32 -0.46 4.54; H20 1.72 0.32 5.22; H21 2.12 -0.72 3.84; H22 1.12 -1.35 5.18; N23 0.12 -0.01 3.86; C24 -0.82 0.39 4.88; H25 -1.11 -0.46 5.53; H26 -1.73 0.82 4.46; H27 -0.38 1.15 5.56; C28 -2.70 1.68 2.36; H29 -2.87 1.83 3.44; H30 -2.02 2.46 1.99; H31 -3.72 1.83 1.90; N32 -2.19 0.34 2.03; C33 -3.11 -0.63 2.64; H34 -3.00 -0.69 3.74; H35 -2.94 -1.63 2.23; H36 -4.16 -0.35 2.43; Mo(s) 0.29 -1.92 -0.21; Mo(s) 0.32 2.38 -0.35; N(s) 0.34 0.24 -0.32; Mo(s) -1.85 0.19 -0.08; Mo(s) 2.50 0.30 -0.19"}, "run_times": ["a search for a fragment's poses with the learned potential PET-MAD (198 atoms): 2,035 s on 16 vCPUs (AMD EPYC).", "relaxations with a learned potential, and not DFT (198 atoms): 59 s on one shared H100.", "rev-vdW-DF2 relaxation of a slab, 5 runs (162 to 198 atoms): 446 to 1,366 s each on 16 vCPUs (AMD EPYC, Intel Xeon).", "rev-vdW-DF2 single point on a slab, with a search for lower electronic states, 3 runs (162 to 198 atoms): 199 to 874 s each on 16 vCPUs (AMD EPYC, Intel Xeon).", "r²SCAN+rVV10 single point on a slab, with a search for lower electronic states, 2 runs (162 to 198 atoms): 519 to 623 s each on 16 vCPUs (Intel Xeon).", "optB88-vdW single point on a slab, with a search for lower electronic states, 2 runs (162 to 198 atoms): 121 to 416 s each on 16 vCPUs (AMD EPYC, Intel Xeon).", "RPBE single point on a slab, with a search for lower electronic states, 2 runs (162 to 198 atoms): 101 to 131 s each on 16 vCPUs (AMD EPYC, Intel Xeon).", "rev-vdW-DF2 force constants of an adsorbate by finite differences in the DFT code, 6 runs (198 atoms): 2,332 to 4,486 s each on 16 vCPUs (AMD EPYC, Intel Xeon)."]}